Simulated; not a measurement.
{"formula": "Y8Si11", "space_group": "Imm2", "property": "dilute substitutional solute", "of": {"solute": "Mo"}, "method": {"name": "r²SCAN supercell, relaxed in a fixed cell and corrected for its strain", "program": "dft", "known_error": "In pure non-magnetic metals, plain r²SCAN missed 22 measured heats of solution by 0.13 eV on average and up to 0.5, 32 changes of volume by 0.6 Å³ and up to 3.8, with transition metals' the worst, and 18 bindings with a vacancy by 0.07 eV and up to 0.2, and all three heats at saturation were 0.3 to 0.7 eV too high; no compound was checked."}, "notes": ["An element's sites are numbered in the order in which the structure lists them."], "structure": {"cell": {"a": 4.233, "b": 7.671, "c": 24.01}, "sites": [["Y", "2a", 0, 0, 0], ["Y", "2a", 0, 0, 0.2731], ["Y", "2b", 0, 0.5, 0.0046], ["Y", "2b", 0, 0.5, 0.2754], ["Y", "4d", 0, 0.2503, 0.8717], ["Y", "4d", 0, 0.2565, 0.1437], ["Si", "2a", 0, 0, 0.3973], ["Si", "2a", 0, 0, 0.5912], ["Si", "2a", 0, 0, 0.6893], ["Si", "2b", 0, 0.5, 0.3993], ["Si", "2b", 0, 0.5, 0.6805], ["Si", "4d", 0, 0.247, 0.4595], ["Si", "4d", 0, 0.256, 0.747], ["Si", "4d", 0, 0.2968, 0.5587]], "relaxed_in": "r²SCAN", "starting_structure": "a calculated one from the Open Quantum Materials Database"}, "values": {"replaces": "Si", "site": ["Si", "4d", 0, 0.2968, 0.5587], "heat_of_solution_from_its_element_eV": 0.6, "chemical_potential_of_the_replaced_atom_for_that_heat_from_its_element_eV": -0.2, "heat_of_solution_at_saturation_eV": 1.62, "change_of_volume_Å3_per_solute_atom": 1.1}, "ground_state": {"method": "r²SCAN", "program": "dft", "energy_above_hull_meV_per_atom": 4, "magnetic_order": "none"}, "notes_on_the_results": {"notes": ["One atom of Mo took the place of one of Si or Y in a supercell of 76 atoms that repeats every 11.4 Å, and the atoms were relaxed in the fixed cell. Each of 14 unlike sites was calculated.", "Its heat of solution on Si8 is 0.60 eV, counted from bcc Mo (space group Im-3m). That is for the growth of the host that favours the solute most, with a chemical potential, counted from the element at 0 K, of −0.20 eV for Si, in equilibrium with solid Y₃Si₅ from our own calculations and solid YSi from the Materials Project. The heat would be 0.83 eV on Y5, 0.95 eV on Y2, 0.98 eV on Si2, 1.00 eV on Y4, 1.25 eV on Si5, 1.81 eV on Y1, 2.02 eV on Y6, 2.38 eV on Si3, 2.45 eV on Si6, 2.52 eV on Y3, 2.59 eV on Si1, 2.70 eV on Si4 and 2.94 eV on Si7, in the growth that favours each. At saturation the heat on Si8 is 1.62 eV, with chemical potentials, counted from the elements at 0 K, of −1.02 eV for Mo and −0.20 eV for Si, in equilibrium with solid Y₃Si₅ from our own calculations, solid YSi from the Materials Project and solid MoSi₂ from the Materials Project. That heat depends on how stable solid Y₃Si₅ really is, for which only a predicted structure was used. The higher the heat at saturation, the less dissolves.", "With the Mo on Si8, relaxing moves the nearest atoms: 2 Si by 0.27 Å inwards on average. The Mo ends 0.67 Å off the site, and as nearest neighbours has 4 Si at 2.55 to 2.65 Å and 4 Y at 2.99 Å. By the cell's stress and the host's bulk modulus, each atom of Mo would swell the crystal by 1.1 Å³, or 5% of a mean atom's volume. The Mo has next to no moment.", "On Y5 the Mo would change the volume by −17.7 Å³, and has 7 Si at 2.73 to 2.91 Å. On Y2 it would change the volume by −18.2 Å³, and has 7 Si at 2.66 to 2.91 Å. On Si2 it would change the volume by +2.4 Å³, ends 1.06 Å off the site, and has 4 Si at 2.54 to 2.68 Å and 4 Y at 2.95 to 3.00 Å. On Y4 it would change the volume by −18.6 Å³, and has 7 Si at 2.69 to 3.06 Å.", "No site between the atoms was calculated. Each cell was relaxed again after the Mo had been pushed 0.3 Å off its place, so that no symmetry could hold it. That gained no more than 0.02 eV. A lower form may still have been missed. Zero-point motion and the entropy of vibrations are left out."]}, "run_times": {"this_property": ["Choice of a supercell: 2 s on 16 vCPUs (Intel Xeon).", "r²SCAN single point, 31 runs: from 39 s (19 atoms, 384 k-points) to 3.9 min (76 atoms, 96 k-points) on 16 vCPUs (AMD EPYC), summing to 72 min.", "r²SCAN relaxation in a fixed cell, 42 runs (76 atoms, 12 k-points): from 34 s (4 steps) to 2.2 min (13 steps) on 16 vCPUs, summing to 42 min.", "Together these used 30 vCPU-hours.", "Its runs, timed or not, include those on the perfect crystal, but not any shared ones behind its elements' energies and its competing phases."]}}